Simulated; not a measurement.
{"formula": "EuCuTeO6", "space_group": "P-31c", "property": "orbital make-up of the electronic states", "method": {"name": "r²SCAN, with Löwdin's projections of the states", "program": "our DFT code", "known_error": "In our tests on 61 crystals, our DFT code and VASP agreed within 0.05 eV on a centre and 1 point on a share nine times in ten, but another choice of orbitals often changes a share by 10 to 60% of itself, and typically moves a centre by 0.1 eV, or by 0.3 for an early metal's d and 0.7 for a metal's p."}, "notes": ["Our DFT code projects the states on free atoms' orbitals, made orthogonal by Löwdin's method, and our own script averages over energy, so counts and shares are approximate.", "A shell's centre is the mean energy of the middle 80% of its filled states, over all its element's atoms, and its marks are the means around their 10% and 90% points. Its count includes its share of the bonds, so a formally empty shell has one too.", "What a shell has below the lowest energy that is counted, as in the 2s bands of N, O and F, is left out, so its count can be short.", "Energies are from the valence-band top, and states are counted down to −12 eV, or −17 for Te 5s. A shell may have gaps between its marks, so its centre is a mean and needn't be a level. Weight in a distant band can pull a mark far out, and the centre too.", "The shares of the highest filled and the lowest empty state are means over any states that are degenerate with them. Those within 0.3 eV can differ, since a flatter band nearby can outweigh that state.", "The rest of the states lies in shells that aren't named, such as most elements' outer s, or in no orbital, as between the atoms. Most metals' empty p shells aren't projected on, so their neighbours' counts and shares take in part of that weight.", "The d shell of Eu is wide enough to take in part of the neighbours' states, so its weight in the filled states can be too high.", "These states are calculated without spin–orbit coupling, which would split Eu 4f and Te 5p.", "The remaining notes are on the crystal's structure and ground state.", "r²SCAN puts Eu's filled 4f levels too high, which narrows the gap of a compound of divalent Eu or closes it, and its volume can be 5% too small. It also binds trivalent Eu too weakly, by about 0.6 eV for each Eu atom beyond its usual error, in our test against measurement.", "Beside the open 4f shell of trivalent Ce, Eu or Yb, the gap in r²SCAN usually opens at the 4f levels, and was 4 to 8 times too narrow in our tests on five oxides.", "r²SCAN can choose the wrong magnetic order, or give one to a crystal that really has none."], "caution": "The crystal's structure or ground state is in some doubt; see the notes after the results.", "structure": {"cell": {"a": 5.1, "c": 10.071}, "sites": [["Eu", "2b", 0, 0, 0], ["Cu", "2c", "1/3", "2/3", 0.25], ["Te", "2d", "2/3", "1/3", 0.25], ["O", "12i", 0.0079, 0.3708, 0.6423]], "relaxed_in": "r²SCAN", "starting_structure": "a guess, made by putting other elements into another crystal's structure, and relaxing or resizing it with learned potentials"}, "values": {"filled_shells": {"Eu 5d": {"electrons_per_atom": 1.0, "centre_eV": -3.26, "lower_mark_eV": -6.0, "upper_mark_eV": -1.2}, "Eu 4f": {"electrons_per_atom": 6.2, "centre_eV": -1.04, "lower_mark_eV": -1.9, "upper_mark_eV": -0.4}, "Cu 3d": {"electrons_per_atom": 8.9, "centre_eV": -3.54, "lower_mark_eV": -5.6, "upper_mark_eV": -1.3}, "Te 5s": {"electrons_per_atom": 0.7, "centre_eV": -9.38, "lower_mark_eV": -9.6, "upper_mark_eV": -8.4}, "Te 5p": {"electrons_per_atom": 1.2, "centre_eV": -5.51, "lower_mark_eV": -6.1, "upper_mark_eV": -3.2}, "O 2p": {"electrons_per_atom": 4.9, "centre_eV": -2.71, "lower_mark_eV": -5.7, "upper_mark_eV": -0.8}}, "shares_within_0.3_eV_of_the_valence_band_top_percent": {"O 2p": 64, "Eu 4f": 17, "Cu 3d": 15, "Eu 5d": 1, "the rest": 2}, "shares_within_0.3_eV_of_the_conduction_band_bottom_percent": {"Eu 4f": 81, "O 2p": 15, "Cu 3d": 2, "the rest": 2}, "shares_of_the_highest_filled_state_percent": {"O 2p": 63, "Eu 4f": 21, "Cu 3d": 14, "the rest": 2}, "shares_of_the_lowest_empty_state_percent": {"Eu 4f": 87, "O 2p": 9, "Cu 3d": 1, "the rest": 2}}, "ground_state": {"method": "r²SCAN", "program": "our DFT code", "energy_above_hull_meV_per_atom": 0, "magnetic_order": "antiferromagnetic"}, "notes_on_the_results": {"notes": ["The remaining notes are on the crystal's structure and ground state.", "Its Eu has a moment of about 6 μB, which marks it as trivalent, or nearly so. The real trivalent ion has no moment in its ground state, since its orbital moment, which is left out here, cancels its spin. r²SCAN also puts its one empty majority-spin 4f level at or just above the Fermi level, which closes any real gap or makes it far too narrow.", "In its magnetic order, a distortion strains the crystal by up to 0.3% and shifts atoms by up to 0.02 Å, which is averaged out in the structure that is given.", "The ground state's band edges weren't searched for again with spin–orbit coupling, so its gap with that may be too wide."]}, "run_times": {"this_property": ["Our DFT code, r²SCAN single point with density of states (36 atoms, 72 k-points, 462-point k-mesh for the density of states, spin-polarised): 3.3 min on 16 vCPUs (AMD EPYC)."]}}